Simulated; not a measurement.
{"formula": "Li3Mg13", "space_group": "Amm2", "property": "orbital make-up of the electronic states", "method": {"name": "r²SCAN, with Löwdin's projections of the states", "program": "our DFT code", "known_error": "In our tests on 61 crystals, our DFT code and VASP agreed within 0.05 eV on a centre and 1 point on a share nine times in ten, but another choice of orbitals often changes a share by 10 to 60% of itself, and typically moves a centre by 0.1 eV, or by 0.3 for an early metal's d and 0.7 for a metal's p."}, "notes": ["Densities of states are of both spins, and are converged to about 5%, except beside narrow peaks and in dips. Those at the Fermi level are averaged over about 0.1 eV, so beside a steep edge they take in its tail."], "caution": "The crystal's structure or ground state is in some doubt; see the notes after the results.", "values": {"states_at_the_fermi_level_per_eV_per_atom": 0.34, "mean_states_per_eV_per_atom_in_ranges_from_the_fermi_level": {"−1.5 to 0 eV": 0.38, "−0.3 to 0 eV": 0.33, "0 to 0.3 eV": 0.35, "0 to 1.5 eV": 0.38}}, "structure": {"cell": {"a": 6.344, "b": 10.144, "c": 10.917}, "sites": [["Li", "2a", 0, 0, 0], ["Li", "4c", 0.252, 0, 0.2546], ["Mg", "2a", 0, 0, 0.4993], ["Mg", "2b", 0.5, 0, 0.0047], ["Mg", "2b", 0.5, 0, 0.5001], ["Mg", "4c", 0.2488, 0, 0.7509], ["Mg", "4d", 0, 0.2439, 0.1701], ["Mg", "4e", 0.5, 0.2465, 0.1717], ["Mg", "8f", 0.2485, 0.2495, 0.9198]], "relaxed_in": "r²SCAN", "starting_structure": "a calculated one from the Alexandria database"}, "ground_state": {"method": "r²SCAN", "program": "our DFT code", "energy_above_hull_meV_per_atom": 8, "magnetic_order": "none"}, "notes_on_the_results": {"notes": ["This analysis names no shell of its elements.", "Within 1.5 eV of the Fermi level the density of states, per eV and atom and averaged over about 0.1 eV, is highest (0.50) at +1.40 eV. Within 1.5 eV of the Fermi level it is lowest (0.29) at +0.50 eV.", "The remaining notes are on the crystal's structure and ground state.", "The crystal's relaxation moved far from the starting structure."]}, "run_times": {"this_property": ["Our DFT code, r²SCAN single point with density of states (16 atoms, 150 k-points, 891-point k-mesh for the density of states): 69 s on 16 vCPUs (Intel Xeon)."]}}